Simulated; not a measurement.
{"formula": "Li2Mn(SO4)2", "space_group": "P2_1/c", "property": "orbital make-up of the electronic states", "method": {"name": "r²SCAN+U (U = 1.7 eV on Mn), with Löwdin's projections of the states", "program": "our DFT code", "known_error": "In our tests on eleven compounds of Cr to Ni, VASP's U, which acts on other orbitals than our DFT code's, gave the d states 1 to 9 points more of the valence edge, in one made the lowest empty state another band's, and moved the d states' centre up by up to 0.4 eV and the anion's p down by up to 0.6 in the five where those were compared, while another choice of orbitals often changes a share by 10 to 60% of itself."}, "notes": ["Our DFT code projects the states on free atoms' orbitals, made orthogonal by Löwdin's method, and our own script averages over energy, so counts and shares are approximate.", "A shell's centre is the mean energy of the middle 80% of its filled states, over all its element's atoms, and its marks are the means around their 10% and 90% points. Its count includes its share of the bonds, so a formally empty shell has one too.", "What a shell has below the lowest energy that is counted, as in the 2s bands of N, O and F, is left out, so its count can be short.", "Energies are from the valence-band top, and states are counted down to −12 eV. A shell may have gaps between its marks, so its centre is a mean and needn't be a level. Weight in a distant band can pull a mark far out, and the centre too.", "The U lowers the filled states of the shell that it acts on and raises the empty ones, so these figures depend on its size.", "The shares of the highest filled and the lowest empty state are means over any states that are degenerate with them. Those within 0.3 eV can differ, since a flatter band nearby can outweigh that state.", "The rest of the states lies in shells that aren't named, such as most elements' outer s, or in no orbital, as between the atoms. At the lowest empty state it is so large that the named shells are a poor description. Most metals' empty p shells aren't projected on, so their neighbours' counts and shares take in part of that weight.", "The remaining notes are on the crystal's structure and ground state.", "In our tests on oxides of divalent Mn or Ni, the gap in r²SCAN with a U was mostly too narrow, by up to 1.8 eV.", "r²SCAN+U can choose the wrong magnetic order, or give one to a crystal that really has none."], "structure": {"cell": {"a": 4.991, "b": 8.321, "c": 8.852, "beta": 121.07}, "sites": [["Li", "4e", 0.0181, 0.1305, 0.6047], ["Mn", "2a", 0, 0, 0], ["S", "4e", 0.3315, 0.6976, 0.2984], ["O", "4e", 0.1768, 0.5857, 0.1494], ["O", "4e", 0.1914, 0.6392, 0.7456], ["O", "4e", 0.2886, 0.6467, 0.4449], ["O", "4e", 0.3295, 0.2037, 0.1372]], "relaxed_in": "r²SCAN+U (U = 1.7 eV on Mn)", "starting_structure": "a calculated one from the Materials Project"}, "values": {"filled_shells": {"Mn 3d": {"electrons_per_atom": 5.2, "centre_eV": -1.84, "lower_mark_eV": -4.7, "upper_mark_eV": -0.1}, "S 3p": {"electrons_per_atom": 1.2, "centre_eV": -7.12, "lower_mark_eV": -7.7, "upper_mark_eV": -4.6}, "O 2p": {"electrons_per_atom": 5.0, "centre_eV": -3.83, "lower_mark_eV": -7.8, "upper_mark_eV": -1.3}}, "shares_within_0.3_eV_of_the_valence_band_top_percent": {"Mn 3d": 54, "O 2p": 42, "S 3p": 1, "the rest": 4}, "shares_within_0.3_eV_of_the_conduction_band_bottom_percent": {"Mn 3d": 90, "O 2p": 2, "S 3p": 1, "the rest": 6}, "shares_of_the_highest_filled_state_percent": {"Mn 3d": 53, "O 2p": 42, "S 3p": 1, "the rest": 4}, "shares_of_the_lowest_empty_state_percent": {"Mn 3d": 31, "O 2p": 2, "S 3p": 2, "the rest": 65}}, "ground_state": {"method": "r²SCAN+U", "program": "our DFT code", "energy_above_hull_meV_per_atom": 0, "magnetic_order": "antiferromagnetic"}, "run_times": {"this_property": ["Our DFT code, r²SCAN+U single point with density of states (26 atoms, 60 k-points, 616-point k-mesh for the density of states, spin-polarised): 2.0 min on 16 vCPUs (AMD EPYC)."]}}